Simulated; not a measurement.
{"formula": "SrCuInSe3", "space_group": "P2_1/m", "property": "phonon spectrum", "method": {"name": "harmonic phonons by finite displacements in r²SCAN+rVV10", "program": "The DFT code for the forces and phonopy 4.13 for the interpolation, with our own scripts for the force constants and sums", "known_error": "In our tests of r²SCAN on insulators without moments, the highest optical frequency at Γ, without any longitudinal shift, was typically 1.3% from the measured one (91 crystals) and the entropy at 298 K 1.2% (62), with nine in ten within about 6 and 4%, but one soft polar mode was 30% too low."}, "notes": ["The force constants are from frozen waves at 8 distinct wavevectors, on a superlattice that is at least 8 Å across.", "The LO–TO splitting is from Born charges and ε∞ found by perturbation theory with r²SCAN.", "The optical frequencies at Γ are without the shift of the longitudinal modes.", "On a superlattice under 10 Å across the displacements may be off by 5% or more, since it has few of the long waves on which they rest.", "The sums over the modes are given whether or not the crystal survives to each temperature, and leave out anharmonicity and thermal expansion.", "An instability between the calculated wavevectors could be missed, as could a weak one to a uniform strain.", "The Debye temperature is that of a Debye spectrum with the same mean frequency, and can lie far from the usual one, which rests on the sound waves.", "The dispersion's lines are in the reciprocal axes of the conventional cell, and run from Γ up to the wave that doubles the primitive cell. A point with * is interpolated, which is least sure for the lowest branches, and can make a real mode imaginary. At ζ = 0 the longitudinal modes have their shift for that direction. On a superlattice under 10 Å across, a low mode with * can be off by half or more, as one was in our test of HfVGe.", "Wavevectors q are in the reciprocal axes of the conventional cell.", "The remaining notes are on the crystal's structure and ground state.", "r²SCAN+rVV10 puts Cu's and Ag's filled d levels too high, so such a compound's gap is typically 0.6 to 1.1 eV too narrow, and can close."], "structure": {"cell": {"a": 8.383, "b": 4.06, "c": 8.783, "beta": 103.79}, "sites": [["Sr", "2e", 0.1845, 0.25, 0.2462], ["Cu", "2e", 0.065, 0.25, 0.574], ["In", "2e", 0.6677, 0.25, 0.153], ["Se", "2e", 0.1084, 0.25, 0.8641], ["Se", "2e", 0.5625, 0.25, 0.8388], ["Se", "2e", 0.7683, 0.25, 0.4693]], "relaxed_in": "r²SCAN+rVV10", "starting_structure": "a calculated one from the Open Quantum Materials Database"}, "values": {"has_imaginary_modes": false, "highest_frequency_cm-1": 216, "optical_frequencies_at_gamma_cm-1": [45, 46, 55, 61, 74, 79, 83, 88, 100, 104, 106, 107, 114, 114, 114, 120, 123, 125, 129, 140, 145, 147, 149, 156, 166, 169, 177, 177, 178, 183, 189, 193, 204], "highest_longitudinal_frequency_at_gamma_cm-1": 216, "frequencies_at_zone_boundary_cm-1": {"q = (1/2, 0, 1/2)": [25, 44, 50, 55, 58, 58, 70, 72, 76, 81, 87, 97, 98, 100, 104, 104, 110, 121, 124, 126, 126, 132, 134, 135, 142, 153, 160, 168, 169, 176, 183, 183, 192, 193, 208, 211], "q = (1/2, 0, 0)": [32, 42, 42, 49, 50, 63, 71, 71, 73, 74, 90, 94, 98, 102, 104, 107, 117, 121, 122, 123, 125, 132, 139, 141, 143, 155, 163, 171, 176, 178, 181, 186, 189, 190, 202, 204], "q = (0, 0, 1/2)": [33, 34, 39, 42, 50, 63, 64, 68, 80, 83, 90, 93, 97, 101, 106, 108, 112, 115, 116, 128, 130, 132, 143, 145, 148, 153, 163, 166, 167, 171, 177, 179, 188, 195, 208, 211], "q = (0, 1/2, 0)": [58, 58, 68, 68, 73, 73, 79, 79, 87, 87, 95, 95, 102, 102, 115, 115, 121, 121, 132, 132, 143, 143, 149, 149, 160, 160, 163, 163, 169, 169, 178, 178, 191, 191, 202, 202], "q = (0, 1/2, 1/2)": [59, 59, 72, 72, 75, 75, 82, 82, 84, 84, 92, 92, 100, 100, 114, 114, 119, 119, 125, 125, 146, 146, 148, 148, 156, 156, 168, 168, 170, 170, 176, 176, 196, 196, 202, 202], "q = (1/2, 1/2, 0)": [60, 60, 70, 70, 73, 73, 79, 79, 86, 86, 96, 96, 108, 108, 113, 113, 117, 117, 138, 138, 143, 143, 148, 148, 156, 156, 165, 165, 167, 167, 174, 174, 190, 190, 202, 202], "q = (1/2, 1/2, 1/2)": [61, 61, 70, 70, 75, 75, 78, 78, 87, 87, 92, 92, 110, 110, 116, 116, 121, 121, 132, 132, 140, 140, 150, 150, 154, 154, 164, 164, 166, 166, 174, 174, 195, 195, 202, 202]}, "dispersion_cm-1": {"(ζ, 0, 0)": {"ζ = 0": [0, 0, 0, 46, 46, 55, 61, 74, 79, 83, 89, 100, 104, 107, 107, 114, 114, 115, 120, 125, 127, 129, 145, 147, 149, 156, 166, 169, 177, 177, 177, 181, 183, 193, 202, 204], "ζ = 1/4*": [21, 25, 32, 46, 57, 57, 60, 73, 76, 78, 92, 97, 101, 103, 104, 115, 116, 117, 122, 125, 127, 128, 142, 144, 147, 155, 165, 170, 176, 177, 179, 184, 187, 192, 202, 204], "ζ = 1/2": [32, 42, 42, 49, 50, 63, 71, 71, 73, 74, 90, 94, 98, 102, 104, 107, 117, 121, 122, 123, 125, 132, 139, 141, 143, 155, 163, 171, 176, 178, 181, 186, 189, 190, 202, 204]}, "(0, ζ, 0)": {"ζ = 0": [0, 0, 0, 45, 46, 55, 61, 74, 83, 88, 88, 100, 105, 106, 107, 114, 114, 115, 120, 123, 125, 140, 145, 147, 149, 156, 166, 169, 177, 177, 178, 183, 189, 193, 193, 204], "ζ = 1/4*": [42, 46, 54, 57, 74, 74, 75, 80, 88, 89, 93, 95, 97, 107, 112, 112, 119, 121, 130, 132, 138, 139, 142, 144, 149, 159, 163, 164, 165, 171, 174, 185, 189, 192, 199, 202], "ζ = 1/2": [58, 58, 68, 68, 73, 73, 79, 79, 87, 87, 95, 95, 102, 102, 115, 115, 121, 121, 132, 132, 143, 143, 149, 149, 160, 160, 163, 163, 169, 169, 178, 178, 191, 191, 202, 202]}, "(0, 0, ζ)": {"ζ = 0": [0, 0, 0, 45, 46, 55, 61, 74, 79, 83, 88, 100, 104, 107, 108, 114, 114, 115, 120, 125, 128, 129, 145, 147, 149, 155, 156, 166, 169, 177, 177, 180, 183, 191, 204, 216], "ζ = 1/4*": [20, 21, 38, 43, 49, 50, 63, 73, 79, 83, 89, 98, 100, 103, 106, 113, 115, 115, 121, 124, 129, 131, 142, 147, 149, 155, 160, 165, 168, 172, 177, 179, 188, 194, 204, 215], "ζ = 1/2": [33, 34, 39, 42, 50, 63, 64, 68, 80, 83, 90, 93, 97, 101, 106, 108, 112, 115, 116, 128, 130, 132, 143, 145, 148, 153, 163, 166, 167, 171, 177, 179, 188, 195, 208, 211]}}, "density_of_states": {"bin_width_cm-1": 20, "percent_of_modes": [0, 2, 7, 12, 13, 13, 14, 12, 15, 8, 5]}, "mean_frequency_cm-1": 124, "mean_frequency_by_element_cm-1": {"Sr": 106, "Cu": 123, "In": 110, "Se": 134}, "debye_temperature_of_the_mean_frequency_K": 237, "widest_gap_cm-1": 0, "zero_point_energy_meV_per_atom": 23.0, "vibrational_free_energy_meV_per_atom": {"50 K": 22, "100 K": 16, "200 K": -8, "298 K": -45, "600 K": -201, "1000 K": -468}, "vibrational_entropy_J_per_K_mol_atoms": {"50 K": 5.6, "100 K": 16.0, "200 K": 30.9, "298 K": 40.3, "600 K": 57.5, "1000 K": 70.1}, "isochoric_heat_capacity_J_per_K_mol_atoms": {"50 K": 10.5, "100 K": 19.0, "200 K": 23.2, "298 K": 24.1, "600 K": 24.7, "1000 K": 24.9}, "isochoric_specific_heat_at_298_K_J_per_g_K": 0.288, "mean_on_site_force_constant_N_per_m": {"Sr": 64, "Cu": 66, "In": 100, "Se": 93}, "rms_displacement_along_one_axis_at_298_K_Å": {"Sr": 0.107, "Cu": 0.123, "In": 0.105, "Se": 0.1}, "rms_displacement_along_one_axis_at_0_K_Å": {"Sr": 0.045, "Cu": 0.052, "In": 0.041, "Se": 0.044}, "rms_displacement_by_axis_at_298_K_Å": {"Sr": {"a": 0.113, "b": 0.095, "c": 0.108}, "Cu": {"a": 0.141, "b": 0.117, "c": 0.114}, "In": {"a": 0.111, "b": 0.101, "c": 0.106}, "Se": {"a": 0.105, "b": 0.099, "c": 0.097}}}, "ground_state": {"method": "r²SCAN+rVV10", "program": "dft", "energy_above_hull_meV_per_atom": 44, "magnetic_order": "none"}, "notes_on_the_results": {"notes": ["The zone's boundary is listed only where a wave doubles the cell. The softest mode there has 51% of its kinetic energy on Se, 29% on Cu and 18% on In.", "The spectrum has no gap wider than 6 cm⁻¹."]}, "run_times": {"this_property": ["r²SCAN+rVV10 single point, 97 runs: from 19 s (12 atoms, 192 k-points) to 2.8 min (24 atoms, 96 k-points) on 16 vCPUs, summing to 1.9 h.", "r²SCAN DFPT permittivity and Born charges with their ground state (12 atoms, 144 k-points, further k-points of its own for the field's response): 5.9 min on 16 vCPUs (Intel Xeon).", "phonopy, phonon spectrum and thermal properties from given force constants (12 atoms): 4 s on 4 vCPUs (AMD EPYC).", "phonopy, phonon density of states from given force constants (12 atoms): 3 s on 4 vCPUs (AMD EPYC).", "phonopy, phonon dispersion from given force constants (12 atoms): 2 s on 4 vCPUs (AMD EPYC).", "Together these used 32 vCPU-hours."]}}